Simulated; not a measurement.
{"formula": "Li2ZrAs2", "space_group": "P-3m1", "property": "orbital make-up of the electronic states", "method": {"name": "r²SCAN, with Löwdin's projections of the states", "program": "our DFT code", "known_error": "In our tests on 61 crystals, our DFT code and VASP agreed within 0.05 eV on a centre and 1 point on a share nine times in ten, but another choice of orbitals often changes a share by 10 to 60% of itself, and typically moves a centre by 0.1 eV, or by 0.3 for an early metal's d and 0.7 for a metal's p."}, "notes": ["Our DFT code projects the states on free atoms' orbitals, made orthogonal by Löwdin's method, and our own script averages over energy, so counts and shares are approximate.", "A shell's centre is the mean energy of the middle 80% of its filled states, over all its element's atoms, and its marks are the means around their 10% and 90% points. Its count includes its share of the bonds, so a formally empty shell has one too.", "Energies are from the Fermi level, and states are counted down to −17 eV. A shell may have gaps between its marks, so its centre is a mean and needn't be a level. Weight in a distant band can pull a mark far out, and the centre too.", "Densities of states are of both spins, and are converged to about 5%, except beside narrow peaks and in dips. Those at the Fermi level are averaged over about 0.1 eV, so beside a steep edge they take in its tail.", "The rest of the states lies in shells that aren't named, such as most elements' outer s, or in no orbital, as between the atoms. Most metals' empty p shells aren't projected on, so their neighbours' counts and shares take in part of that weight."], "structure": {"cell": {"a": 3.982, "c": 6.789}, "sites": [["Li", "2d", "1/3", "2/3", 0.3754], ["Zr", "1a", 0, 0, 0], ["As", "2d", "1/3", "2/3", 0.7726]], "relaxed_in": "r²SCAN", "starting_structure": "a calculated one, made by putting other elements into a structure from the Materials Project or the Crystallography Open Database and relaxing it with the learned potential PET-OMat"}, "values": {"filled_shells": {"Zr 4d": {"electrons_per_atom": 2.8, "centre_eV": null, "lower_mark_eV": null, "upper_mark_eV": -1.6}, "As 4s": {"electrons_per_atom": 1.6, "centre_eV": -10.81, "lower_mark_eV": -11.4, "upper_mark_eV": -9.5}, "As 4p": {"electrons_per_atom": 4.3, "centre_eV": -2.71, "lower_mark_eV": -4.2, "upper_mark_eV": -1.2}}, "states_at_the_fermi_level_per_eV_per_atom": 0.054, "mean_states_per_eV_per_atom_in_ranges_from_the_fermi_level": {"−1.5 to 0 eV": 0.21, "−0.3 to 0 eV": 0.045, "0 to 0.3 eV": 0.1, "0 to 1.5 eV": 0.31}, "shares_at_the_fermi_level_percent": {"Zr 4d": 57, "As 4p": 34, "the rest": 8}, "states_at_the_fermi_level_per_eV_per_atom_of_its_element": {"Zr 4d": 0.16, "As 4s": 0.001, "As 4p": 0.046}}, "ground_state": {"method": "r²SCAN", "program": "our DFT code", "energy_above_hull_meV_per_atom": 0, "magnetic_order": "none"}, "notes_on_the_results": {"notes": ["Part of Zr 4d lies far down, among the s bands, which pull its lower mark down to −7.8 eV, and can pull its centre too, which comes out at −3.08 eV, so neither is given as a value.", "Within 1.5 eV of the Fermi level the density of states, per eV and atom and averaged over about 0.1 eV, is highest (0.61) at the lower end of that range. Within 1.5 eV of the Fermi level it is lowest (0.035) at −0.05 eV."]}, "run_times": {"this_property": ["Our DFT code, r²SCAN single point with density of states (5 atoms, 600 k-points, 3,610-point k-mesh for the density of states): 17 s on 4 vCPUs (Intel Xeon)."]}}